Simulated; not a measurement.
{"formula": "HfTi2C3", "space_group": "P-3m1", "property": "electric field gradients and quadrupole couplings", "method": {"name": "r²SCAN", "program": "dft", "known_error": "In our tests on 74 crystals, 83 quadrupole couplings of various elements lay typically 10% from the measured ones, and within 25% four times in five, though small ones can be far off."}, "notes": ["The gradients are for atoms at rest. Vzz is the tensor's principal value of largest size. A coupling is the size of eQVzz/h, for the isotope's tabulated quadrupole moment Q (Stone, IAEA, INDC(NDS)-0833, 2021). A site's number counts its element's sites in the structure's order.", "Spin–orbit coupling is left out, which can move the gradients at and beside Hf. In our tests it moved some heavy elements' by next to nothing, and Bi's in Bi₂Se₃ by over half."], "caution": "Some of these results are doubtful; see the notes after them.", "structure": {"cell": {"a": 3.144, "c": 7.669}, "sites": [["Hf", "1a", 0, 0, 0], ["Ti", "2d", "1/3", "2/3", 0.3393], ["C", "1b", 0, 0, 0.5], ["C", "2d", "1/3", "2/3", 0.8221]], "relaxed_in": "r²SCAN", "starting_structure": "a calculated one from the Open Quantum Materials Database"}, "values": {"sites": {"Hf": {"Vzz_1e21_V_per_m2": 1.93, "asymmetry": 0.0, "isotope": "177Hf", "quadrupole_coupling_size_MHz": 157, "highest_NQR_line_MHz": 33.7}, "Ti": {"Vzz_1e21_V_per_m2": -0.17, "asymmetry": 0.0, "Vzz_axis": "along c", "isotope": "49Ti", "quadrupole_coupling_size_MHz": 1.01, "highest_NQR_line_MHz": 0.216}, "C1": {"Vzz_1e21_V_per_m2": 0.1, "asymmetry": 0.0}, "C2": {"Vzz_1e21_V_per_m2": 0.05, "asymmetry": 0.0}}}, "ground_state": {"method": "r²SCAN", "program": "dft", "energy_above_hull_meV_per_atom": 43, "magnetic_order": "none"}, "notes_on_the_results": {"notes": ["At Hf, C1 and C2, a coarser mesh of k-points may change the gradient by up to a quarter, or by 0.04 × 10²¹ V/m² where it is small."]}, "run_times": {"this_property": ["r²SCAN single point with electric field gradients (6 atoms, 6,561 k-points): 9 s on 16 vCPUs (AMD EPYC).", "r²SCAN single point with electric field gradients (6 atoms, 3,087 k-points): 18 s on 4 vCPUs (AMD EPYC).", "Together these used 3.6 vCPU-minutes."]}}